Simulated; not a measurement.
{"formula": "NbCoPd", "space_group": "Cmcm", "property": "altermagnetism and spin splitting", "method": {"name": "r²SCAN", "program": "dft", "known_error": "Its classing of a given order agreed with a second analysis for all 137 antiferromagnets in our tests, so it is as sure as the calculated order and structure."}, "notes": ["In the calculated order, spins are opposed in all of the Co–Co pairs at 2.66 Å and in none at 3.03 Å. The real crystal's pattern can be another.", "The remaining notes are on the crystal's structure and ground state.", "r²SCAN puts the magnetic metals Cr, Fe and Co too low in energy beside many of their compounds, so one that has been made can seem unstable, most of all where that element is among its competing phases.", "r²SCAN can give a metal moments that are too large, or that the real one lacks, and can choose the wrong order."], "values": {"is_altermagnet": false, "largest_spin_moment_within_a_sphere_μB": 1.43}, "structure": {"cell": {"a": 3.031, "b": 13.263, "c": 4.305}, "sites": [["Nb", "4c", 0, 0.095, 0.25], ["Co", "4c", 0, 0.4408, 0.25], ["Pd", "4c", 0, 0.7743, 0.25]], "relaxed_in": "r²SCAN", "starting_structure": "a calculated one from the Alexandria database"}, "ground_state": {"method": "r²SCAN", "program": "dft", "energy_above_hull_meV_per_atom": 26, "magnetic_order": "antiferromagnetic"}, "notes_on_the_results": {"notes": ["It isn't an altermagnet, since an inversion takes one spin's atoms to the other's, which makes the two spins' bands the same at every k-point. None of the orders that were searched is one."]}}